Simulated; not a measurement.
{"formula": "InSb2Se4Br", "space_group": "C2/m", "property": "relaxed structure and ground state", "method": {"name": "rVV10", "program": "VASP 6.6.1", "in_general": "The crystal is relaxed with density functional theory in VASP, a plane-wave PAW code, using rVV10, a nonlocal van der Waals functional, with spin. DFT starts from a learned potential's guess (PET-MAD or PET-OMat) where that lies near the starting structure, and from the starting structure too where the guess goes far. A few collinear magnetic orders are tried wherever a moment survives, and the relaxation keeps the starting symmetry unless such an order lowers it. All this is at 0 K, for perfectly ordered crystals, without zero-point energy, spin–orbit coupling or a Hubbard U. VASP gives the energies, forces and stresses, and our own optimiser moves the atoms and the cell, with the stress corrected for the finite cutoff."}, "values": {"volume_Å3_per_atom": 28.89, "density_g_per_cm3": 5.42, "formation_energy_eV_per_atom": -0.398, "band_gap_eV": 0.9, "least_direct_gap_eV": 0.98, "magnetic_order": "none"}, "structure": {"cell": {"a": 21.115, "b": 4.111, "c": 12.091, "beta": 118.25}, "sites": [["In", "4i", 0.1622, 0, 0.4377], ["Sb", "4i", 0.2027, 0, 0.0935], ["Sb", "4i", 0.4517, 0, 0.2255], ["Se", "4i", 0.0374, 0, 0.2136], ["Se", "4i", 0.1788, 0, 0.8545], ["Se", "4i", 0.2859, 0, 0.6566], ["Se", "4i", 0.4026, 0, 0.9751], ["Br", "4i", 0.399, 0, 0.4673]], "relaxed_in": "rVV10", "starting_structure": "a measured one from the Crystallography Open Database", "before_relaxation": {"space_group": "C2/m", "cell": {"a": 20.772, "b": 4.002, "c": 11.939, "beta": 118.14}, "sites": [["In", "4i", 0.1627, 0, 0.44], ["Sb", "4i", 0.2023, 0, 0.092], ["Sb", "4i", 0.4529, 0, 0.2226], ["Se", "4i", 0.0384, 0, 0.2147], ["Se", "4i", 0.1798, 0, 0.859], ["Se", "4i", 0.2879, 0, 0.6554], ["Se", "4i", 0.4028, 0, 0.9772], ["Br", "4i", 0.3956, 0, 0.4654]]}}, "measured": ["Measured at an unlisted temperature: a = 20.772 Å, b = 4.002 Å, c = 11.939 Å and β = 118.14° (Wang and Hwu, Chemistry of Materials, 2007; COD 4001461). The relaxed volume is 5.6% larger. In the measured cell, the relaxed fractional coordinates put every atom within 0.07 Å of its measured place."], "notes_on_the_results": {"notes": ["Relaxed InSb₂Se₄Br: space group C2/m, 16 atoms in the primitive cell, 28.89 Å³ per atom, 5.42 g/cm³", "Neighbours: In has 4 Se (1 at 2.70, 1 at 2.74 and 2 at 2.81 Å) and 2 Br at 2.94 Å [InSe₄Br₂ octahedron]. Sb1 has 5 Se (1 at 2.69, 2 at 2.85 and 2 at 3.06 Å) [SbSe₅ square pyramid; 2 more Se at 3.57 Å]. Sb2 has 5 Se (1 at 2.70, 2 at 2.79 and 2 at 3.20 Å). Se1 has 1 In at 2.74 Å and 2 Sb at 2.79 Å. Se2 has 5 Sb (1 at 2.69, 2 at 3.06 and 2 at 3.20 Å). Se3 has 3 In (1 at 2.70 and 2 at 2.81 Å). Se4 has 3 Sb (1 at 2.70 and 2 at 2.85 Å). Br has 2 In at 2.94 Å (89° apart). The shortest Sb–Br distance is 3.56 Å and In–In 3.87 Å.", "The strongest bonds, judged by their lengths, form layers, and the shortest contact between those is Se–Se at 3.45 Å.", "Formation energy: −0.398 eV per atom, from fcc In (space group Fm-3m, not its usual form), rhombohedral Sb (space group R-3m), trigonal Se (space group P3_121) and solid Br₂ (space group Cmce).", "Magnetism: no moments survive from a start with parallel spins.", "Band gap (rVV10): 0.90 eV, indirect, from a point near k = (0.38, 0, 0.17) to a point near k = (0.5, 0, −0.5). At their nearest, the two edges' k-points lie 0.22 Å⁻¹ apart. The least direct gap is 0.98 eV, at a point near k = (0.5, 0, −0.5). Here k is in the reciprocal axes of the conventional cell."]}, "run_times": {"this_calculation": ["VASP, rVV10 single point (16 atoms, 15 k-points, spin-polarised, light settings): 80 s on 32 vCPUs (Intel Xeon).", "The learned potential PET-OMat, finite-difference Hessian to precondition DFT's relaxation, 2 runs (16 atoms): 9 to 10 s each on 4 vCPUs (AMD EPYC).", "VASP, rVV10 relaxation, 2 runs (16 atoms): 5.2 min (48 k-points, 3 steps) and 6.7 min (15 k-points, 7 steps) on 32 vCPUs (Intel Xeon).", "VASP, rVV10 single point with band energies (16 atoms, 48 k-points, bands at 158 k-points): 8.5 min on 32 vCPUs (AMD EPYC).", "Together these used 12 vCPU-hours."]}}